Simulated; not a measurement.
{"formula": "Cd12Ge17B8O58", "space_group": "P-4", "property": "formation and cohesive energy", "units": {"formation energy": "eV per atom", "cohesive energy": "eV per atom"}, "notes": ["These energies are for 0 K, without zero-point motion, and without spin–orbit coupling unless their method names it.", "The starting structure is a measured one from the Crystallography Open Database, with 95 atoms in the primitive cell.", "A method without structure_from relaxed the crystal itself. Its time sums all of its runs on this crystal, with any search of magnetic orders. A method with structure_from starts from that ground state, whose runs its time leaves out, and so does one with relaxed_again_from, which then relaxes the crystal by its own method. Runs on elements and free atoms, which many crystals share, are mostly left out too. Machines differ, so like runs' times can differ severalfold. K-points are counted before symmetry."], "calculated": {"the local density approximation": [{"method": "LDA", "program": "our DFT code", "notes": ["Its PAW files were made for PBE, and in tests two programs' LDA formation energies typically differed by 0.01 eV per atom, and by 0.02 in oxides."], "values": {"formation energy": -1.997}, "vCPU_hours": 2.7, "longest_run": "Our DFT code, LDA single point with band energies (95 atoms, 12 k-points, bands at 54 k-points): 3.4 min on 16 vCPUs (AMD EPYC)"}], "GGAs": [{"method": "BLYP", "program": "our DFT code", "values": {"formation energy": -1.673}, "vCPU_hours": 1.8, "longest_run": "Our DFT code, BLYP single point with band energies (95 atoms, 12 k-points, bands at 53 k-points): 2.2 min on 16 vCPUs (AMD EPYC)"}, {"method": "PBE", "program": "VASP 6.6.1", "values": {"formation energy": -1.666}}, {"method": "PBE", "program": "our DFT code", "values": {"formation energy": -1.667}, "vCPU_hours": 4.0, "longest_run": "Our DFT code, PBE single point with band energies (95 atoms, 12 k-points, bands at 54 k-points): 10 min on 16 vCPUs (Intel Xeon)"}, {"method": "PBEsol", "program": "our DFT code", "values": {"formation energy": -1.762}, "vCPU_hours": 2.6, "longest_run": "Our DFT code, PBEsol single point (95 atoms, 12 k-points, spin-polarised): 3.0 min on 16 vCPUs (Intel Xeon)"}, {"method": "PBEsol", "program": "VASP 6.6.1", "values": {"formation energy": -1.77}}, {"method": "revPBE", "program": "our DFT code", "values": {"formation energy": -1.527}, "vCPU_hours": 1.9, "longest_run": "Our DFT code, revPBE single point with band energies (95 atoms, 12 k-points, bands at 19 k-points): 2.5 min on 16 vCPUs (Intel Xeon)"}, {"method": "RPBE", "program": "our DFT code", "values": {"formation energy": -1.519}, "vCPU_hours": 2.0, "longest_run": "Our DFT code, RPBE single point with band energies (95 atoms, 12 k-points, bands at 53 k-points): 2.3 min on 16 vCPUs (AMD EPYC)"}], "GGAs with dispersion forces": [{"method": "BEEF-vdW", "program": "VASP 6.6.1", "values": {"formation energy": -1.673}}, {"method": "optB86b-vdW", "program": "VASP 6.6.1", "values": {"formation energy": -1.826}}, {"method": "optB88-vdW", "program": "VASP 6.6.1", "values": {"formation energy": -1.86}}, {"method": "PBE+D3", "program": "our DFT code", "values": {"formation energy": -1.726}, "vCPU_hours": 1.8, "longest_run": "Our DFT code, PBE+D3 single point with band energies (95 atoms, 12 k-points, bands at 54 k-points): 2.4 min on 16 vCPUs (AMD EPYC)"}, {"method": "rev-vdW-DF2", "program": "VASP 6.6.1", "values": {"formation energy": -1.805}}, {"method": "revPBE+D3", "program": "our DFT code", "values": {"formation energy": -1.647}, "vCPU_hours": 2.4, "longest_run": "Our DFT code, revPBE+D3 single point with band energies (95 atoms, 12 k-points, bands at 54 k-points): 2.6 min on 16 vCPUs (Intel Xeon)"}, {"method": "rVV10", "program": "VASP 6.6.1", "values": {"formation energy": -1.791}}, {"method": "vdW-DF-cx", "program": "VASP 6.6.1", "values": {"formation energy": -1.791}}, {"method": "vdW-DF2", "program": "VASP 6.6.1", "values": {"formation energy": -1.777}}, {"method": "vdW-DF3-opt2", "program": "VASP 6.6.1", "values": {"formation energy": -1.837}}], "meta-GGAs": [{"method": "LAK", "program": "VASP 6.6.1", "values": {"formation energy": -1.925}}, {"method": "MS2", "program": "VASP 6.6.1", "values": {"formation energy": -1.771}}, {"method": "revTPSS", "program": "VASP 6.6.1", "notes": ["In our tests this functional took one or more elements, which it isn't run on, to energies that seem too low by over 0.1 eV per atom. A compound could do the same."], "values": {"formation energy": -1.707}}, {"method": "r²SCAN", "program": "our DFT code", "values": {"formation energy": -1.886, "cohesive energy": 4.97}, "vCPU_hours": 2.7, "longest_run": "Our DFT code, r²SCAN single point with band energies (95 atoms, 12 k-points, bands at 54 k-points): 2.7 min on 16 vCPUs (AMD EPYC)"}, {"method": "r²SCAN", "program": "VASP 6.6.1", "values": {"formation energy": -1.872, "cohesive energy": 4.93}}, {"method": "r²SCAN+D3", "program": "our DFT code", "values": {"formation energy": -1.916}, "vCPU_hours": 2.7, "longest_run": "Our DFT code, r²SCAN+D3 single point with band energies (95 atoms, 12 k-points, bands at 24 k-points): 2.7 min on 16 vCPUs (Intel Xeon)"}, {"method": "r²SCAN+D4", "program": "our DFT code", "values": {"formation energy": -1.93}, "vCPU_hours": 2.9, "longest_run": "Our DFT code, r²SCAN+D4 single point with band energies (95 atoms, 12 k-points, bands at 54 k-points): 2.7 min on 16 vCPUs (AMD EPYC)"}, {"method": "r²SCAN+rVV10", "program": "our DFT code", "values": {"formation energy": -1.941, "cohesive energy": 5.11}, "vCPU_hours": 3.1, "longest_run": "Our DFT code, r²SCAN+rVV10 single point with band energies (95 atoms, 12 k-points, bands at 24 k-points): 3.3 min on 16 vCPUs (Intel Xeon)"}, {"method": "SCAN", "program": "VASP 6.6.1", "values": {"formation energy": -1.872}}], "hybrid functionals": [{"method": "B3LYP", "program": "our DFT code", "values": {"formation energy": -1.804}, "vCPU_hours": 5.8, "longest_run": "Our DFT code, B3LYP relaxation (95 atoms, 4 k-points, 8 steps): 4.2 min on 32 vCPUs (AMD EPYC)"}, {"method": "HSE06", "program": "our DFT code", "values": {"formation energy": -1.768}, "vCPU_hours": 6.4, "longest_run": "Our DFT code, HSE06 relaxation (95 atoms, 4 k-points, 7 steps): 5.4 min on 32 vCPUs (Intel Xeon)"}, {"method": "HSE06+D3", "program": "our DFT code", "values": {"formation energy": -1.815}, "vCPU_hours": 5.7, "longest_run": "Our DFT code, HSE06 single point with band energies (95 atoms, 4 k-points, bands at 1 k-point): 2.8 min on 32 vCPUs (Intel Xeon)"}, {"method": "HSEsol", "program": "our DFT code", "values": {"formation energy": -1.847}, "vCPU_hours": 28, "longest_run": "Our DFT code, HSEsol relaxation (95 atoms, 4 k-points, 8 steps): 35 min on 32 vCPUs (AMD EPYC)"}, {"method": "PBE0", "program": "our DFT code", "values": {"formation energy": -1.775}, "vCPU_hours": 6.3, "longest_run": "Our DFT code, PBE0 relaxation (95 atoms, 4 k-points, 7 steps): 4.2 min on 32 vCPUs (Intel Xeon)"}, {"method": "r²SCAN0", "program": "our DFT code", "values": {"formation energy": -1.926}, "vCPU_hours": 5.8, "longest_run": "Our DFT code, r²SCAN0 relaxation (95 atoms, 4 k-points, 6 steps): 3.0 min on 32 vCPUs (AMD EPYC)"}, {"method": "r²SCANh", "program": "our DFT code", "values": {"formation energy": -1.902}, "vCPU_hours": 5.1, "longest_run": "Our DFT code, r²SCAN single point with band energies (95 atoms, 12 k-points, bands at 24 k-points): 3.0 min on 16 vCPUs (Intel Xeon)"}]}, "without_a_value": [{"methods": ["HSE06 in VASP"], "why": "It gave no result. The cell is over our size limit for HSE06 in VASP, which counts its volume, electrons and k-points."}, {"methods": ["AM05 in VASP"], "why": "It ran, and gave no value of this that we count. Its report says: Elemental O couldn't be calculated in AM05, so there is no formation energy."}, {"methods": ["r²SCAN in ABINIT"], "why": "It gave no result. Our own script stopped ABINIT's run of band energies, because its log had been silent for 30 minutes. But ABINIT logs only the first k-point of such a run, so it was probably still working. That is listed as an error, though the stop was ours."}, {"methods": ["r²SCAN-L in VASP"], "why": "Our set-up doesn't run it."}, {"methods": ["OFR2 in VASP"], "why": "Our set-up doesn't run it."}]}